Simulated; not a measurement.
{"formula": "Ti5B2P", "space_group": "I4/mcm", "property": "magnetic ground state among collinear orders", "method": {"name": "r²SCAN", "program": "dft", "known_error": "On metals with no moment on V to Ni or in an f shell in our tests, it told rightly whether a magnet has a net moment or is an antiferromagnet in 4 of 7, gave moments to 7 of 18 that have no magnetic order, and made weak magnets' moments several times too large. Its competing phases and elements may have used any of our builds. Put on one zero, their energies agreed within 0.13 meV per atom in nine of ten, but about one magnetic run in fifty ended in another state."}, "notes": ["The moments are spins alone, and a site's is that within a sphere whose radius is about 0.4 of its atom's shortest bond.", "A label such as Ti1 counts that element's sites, in the structure's order.", "r²SCAN can give a metal moments that are too large, or that the real one lacks, and can choose the wrong order."], "caution": "Some of these results are doubtful; see the notes after them.", "structure": {"cell": {"a": 6.027, "c": 11.399}, "sites": [["Ti", "4c", 0, 0, 0], ["Ti", "16l", 0.1728, 0.6728, 0.1375], ["B", "8h", 0.3911, 0.8911, 0], ["P", "4a", 0, 0, 0.25]], "relaxed_in": "r²SCAN", "starting_structure": "a calculated one from the Alexandria database"}, "values": {"magnetic_order": "antiferromagnetic", "kind_of_order_is_decided_in_this_method": true, "net_moment_μB_per_formula_unit": 0.0, "site_moments_μB": {"Ti1": [0.82, -0.82], "Ti2": [0.2, -0.2], "B": [0.04, -0.04]}, "list_of_orders": [{"order": "the ground state's order (spins opposed in all of the Ti2–Ti2 pairs at 2.88 Å, none at 2.95 Å, all at 3.31 Å and none of the Ti1–Ti1 pairs at 4.27 Å)", "energy_meV_per_magnetic_atom": -3.0}, {"order": "parallel spins", "energy_meV_per_magnetic_atom": 0}, {"order": "spins opposed in none of the Ti2–Ti2 pairs at 2.88 Å, 1/3 at 2.95 Å, none at 3.31 Å and 1/4 of the Ti1–Ti1 pairs at 4.27 Å (0.2 to 0.8 μB on only 4/5 of the Ti)", "energy_meV_per_magnetic_atom": 5.2}]}, "ground_state": {"method": "r²SCAN", "program": "dft", "energy_above_hull_meV_per_atom": 54}, "notes_on_the_results": {"notes": ["By their coarse meshes of k-points, the list's energies can be several meV off.", "Spins are parallel out to 4.26 Å, and opposed in all of the Ti1–Ti1 pairs at 5.70 Å and in none at 6.03 Å. That leaves out the Ti atoms with smaller moments. The spins form alternating (001) layers, 5.7 Å apart.", "This is the lowest state found from nine collinear starts. The list's distances and energies, per magnetic atom, are from rougher runs with fewer k-points, on the structure relaxed from parallel spins. With the two compared states relaxed and with the full k-points, this state lies 7.3 meV per magnetic atom below parallel spins. The list leaves out further states, from +19.4 up. The atoms that count as magnetic here are 1/5 of the Ti."]}}